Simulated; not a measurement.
{"formula": "C7H4N2O2", "space_group": "P2_12_12_1", "property": "effective masses", "method": {"name": "r²SCAN+rVV10 without spin–orbit coupling or phonons, as the bare bands' conductivity masses, averaged over each edge's carriers at 300 K", "program": "The DFT code and BoltzTraP2 26.3.1"}, "notes": ["A carrier's mass is the harmonic mean over directions.", "The distance to the next band is the least at one k-point, among the states within 0.1 eV of the edge.", "Values are capped at 50 mₑ. A heavier mass is only rough, and the interpolation's noise can make it far too light.", "Coordinates of k are in the reciprocal axes of the conventional cell.", "The remaining notes are on the crystal's structure and ground state.", "In a crystal of molecules, the gap in r²SCAN+rVV10 was typically 35 to 45% narrower than by G₀W₀ in our tests."], "structure": {"cell": {"a": 4.993, "b": 5.971, "c": 21.199}, "sites": [["C", "4a", 0.0241, 0.2471, 0.0991], ["C", "4a", 0.0219, 0.3542, 0.7919], ["C", "4a", 0.0195, 0.0561, 0.3261], ["C", "4a", 0.0975, 0.8459, 0.3485], ["C", "4a", 0.1837, 0.6696, 0.1432], ["C", "4a", 0.227, 0.3611, 0.0684], ["C", "4a", 0.1974, 0.4298, 0.5909], ["H", "4a", 0.0423, 0.5849, 0.4174], ["H", "4a", 0.1202, 0.1262, 0.2853], ["H", "4a", 0.1749, 0.7116, 0.5278], ["H", "4a", 0.2524, 0.8314, 0.1596], ["O", "4a", 0.0702, 0.6197, 0.9236], ["O", "4a", 0.137, 0.907, 0.9838], ["N", "4a", -0.0181, 0.3103, 0.5589], ["N", "4a", 0.1999, 0.2661, 0.8178]], "relaxed_in": "r²SCAN+rVV10", "starting_structure": "a measured one from the Crystallography Open Database"}, "values": {"electron_mass_mₑ": 3.5, "electron_masses_by_direction_mₑ": {"along a": 1.8, "along b": 3.7, "along c": "over 50"}, "electron_density_of_states_mass_mₑ": 6.8, "effective_density_of_conduction_states_at_300_K_per_cm3": 4.4e+20, "conduction_bottom_at": "near k = (0.45, 0.43, 0.05)", "distance_to_the_next_conduction_band_eV": 0.0, "hole_mass_mₑ": 7.4, "hole_masses_by_direction_mₑ": {"along a": 3.3, "along c": 15, "along b": 29}, "hole_density_of_states_mass_mₑ": 14, "effective_density_of_valence_states_at_300_K_per_cm3": 1.3e+21, "valence_top_at": "near k = (0.45, 0.43, 0.05)", "distance_to_the_next_valence_band_eV": 0.0}, "ground_state": {"method": "r²SCAN+rVV10", "program": "dft", "energy_above_hull_meV_per_atom": 547, "magnetic_order": "none"}, "notes_on_the_results": {"notes": ["Electrons, whose edge lies at a point near k = (0.45, 0.43, 0.05): 1.79 mₑ along a, 3.68 along b and 54 along c, with a harmonic mean of 3.53. Their density-of-states mass, with all bands and valleys, is 6.78 mₑ. Two bands meet at the edge, to within 5 meV."], "on_the_method": {"known_error": "We have no test on crystals of molecules or on bands as narrow as its electrons' and holes', whose masses depend strongly on the functional, and whose real carriers often hop as small polarons."}}, "run_times": {"this_property": ["r²SCAN+rVV10 single point with band energies, 6 runs (60 atoms, 16 k-points): from 6 s (bands at 2 k-points) to 2.3 min (bands at 137 k-points) on 16 vCPUs, summing to 7.2 min.", "BoltzTraP2, band interpolation and Boltzmann transport (60 atoms, 16 bands, 346 irreducible k-points): 5 s on 4 vCPUs (Intel Xeon).", "Together these used 1.9 vCPU-hours."]}}